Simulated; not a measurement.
{"formula": "Cs2NaHoCl6", "space_group": "Fm-3m", "property": "Bader charges", "method": {"name": "r²SCAN+rVV10, with Bader's analysis of the density", "program": "our DFT code", "known_error": "In our tests on ten compounds of lanthanides with 4f in the core, our DFT code's charge on the lanthanide was 0.03 to 0.08 e higher than VASP's, and no other element's differed by more."}, "notes": ["A Bader charge is not an oxidation state: in a salt it's usually smaller, and in an alloy it also counts how the atoms share the space.", "Our own script averages the atoms' charges, and gives any maximum of the density on a bond between two like atoms of a non-metal or metalloid to those atoms.", "The remaining notes are on the crystal's structure and ground state.", "Ho is calculated as trivalent, with its 4f electrons held in the core, so their moment and levels are left out. Its PAW file is pslibrary's, regenerated with an added f projector that was set by agreement with VASP.", "The gap in r²SCAN+rVV10 is usually too narrow, but the 4f levels that are left out, above all Pr's and Tb's, can really lie inside a wide gap, and make the real one narrower still."], "values": {"mean_charges_e": {"Cs": 0.88, "Na": 0.88, "Ho": 2.12, "Cl": -0.79}, "mean_basin_volumes_Å3": {"Cs": 38.3, "Na": 8.6, "Ho": 14.2, "Cl": 33.2}}, "structure": {"cell": {"a": 10.611}, "sites": [["Cs", "8c", 0.25, 0.25, 0.25], ["Na", "4a", 0, 0, 0], ["Ho", "4b", 0.5, 0.5, 0.5], ["Cl", "24e", 0.2548, 0, 0]], "relaxed_in": "r²SCAN+rVV10", "starting_structure": "a calculated one from the Materials Project"}, "ground_state": {"method": "r²SCAN+rVV10", "program": "our DFT code", "energy_above_hull_meV_per_atom": 0, "magnetic_order_without_4f_moments": "none"}, "run_times": {"this_property": ["Our DFT code, r²SCAN+rVV10 single point with Bader charges (10 atoms, 5×5×5 k-mesh): 13 s on 4 vCPUs (AMD EPYC)."]}}